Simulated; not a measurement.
{"series": "OH, at the dangling bond that H106 leaves in a stack of SiO₂ on relaxed Si₀.₇₅Ge₀.₂₅(001), and in stacks of the same bonding, by the channel's share of Ge", "what_changes": "the channel's share of Ge", "about": "These values are gathered from the members' own records, and the series may have further members that aren't given here. A pair of members is compared in the methods that have both. The methods disagree on it if two put it in opposite orders, each by more than any stated margin, and it's otherwise too close to tell if one is within that margin. Signs are counted likewise. A percentage is null where the mean size is within the margin. Agreement between methods doesn't show that they're right.", "quantities": [{"quantity": "the binding energy against the free atoms or radicals, in eV, with the Fermi level at mid-gap in the material that each member names", "methods_and_checks": [{"for": ["25%: a dangling bond on Ge, backed by two Si and one Ge, with Si₀.₇₅Ge₀.₂₅"], "about": "Plane-wave PAW DFT, with waves that fade out about a cutoff of 510 eV and end at 561, the one k-point (¼, ¼, ¼) and 0.01 eV of Gaussian smearing. The meta-GGA r²SCAN and the screened hybrid HSE06 each relaxed all the atoms, at a fixed lattice. The learned potential PET-MAD proposed the forms. Each defect is in its lowest held charge, and a group such as OH is whole unless a note says otherwise. A layer's band edges are calculated apart, in the same functional on a k-mesh, and lined up by the potential at its inner atoms. They are the bulk material's, and lack a thin layer's confinement, though a monolayer's are those of the lone sheet. A crystal's have r²SCAN's shift from spin–orbit coupling, which nothing else has, and a glass's lie in the tails of its bands. Against 10 measured activation energies of H₂'s reaction with dangling bonds and of the H's loss, with zero-point terms, HSE06 was 0.35 eV off on average (16% of their size). That missed our marks, but beat predicting no change between like cases. The others' mean misses were: HISS 0.36 eV (17%), r²SCAN 0.39 eV (18%). At the Si and Ge of a channel, its barriers counted from H₂ in the gas were on average 0.33 eV too low (21%), and its energies to free an H atom 0.48 eV too high (18%). Some of the measured barriers count from H₂ dissolved in the oxide, which could move that first error by 0.1 eV (6%) either way. Those are all in Si, SiGe, SiC or SiO₂, and no other material's, passivant's or step's energy was checked. r²SCAN's anharmonic X–H stretches were on average 2.6% from 12 measured ones, some of them on free surfaces. That failed our check, as it did no better between like cases than predicting no change. Against 10 measured levels of dangling bonds at Si and SiC under SiO₂, HSE06 was 0.58 eV off on average (28% of the gap). That failed our check, as it did no better between like cases than predicting no change. On Si its +1/0 levels were on average 0.31 eV too low (28%), and its 0/−1 levels 0.13 eV too high (12%). On SiC those of a C adatom over a second-layer C, which may not be the measured centre, were 2.01 eV too high (62%). Against 46 measured levels of main-group defects in bulk crystals, placed in the middle of such stacks' channels, HSE06 gave a value for 43, and was 0.13 eV off on average (7% of the gap). That missed our marks, but beat predicting no change between like cases. Against 24 measured levels of transition metals placed likewise, HSE06 was 0.18 eV off on average (13% of the gap). That passed our check. Against 9 measured levels in insulators, which are less surely assigned, HSE06 gave a value for 7, and was 0.54 eV off on average (8% of the insulator's calculated gap), mostly too low. That missed our marks, but beat predicting no change between like cases. Against 36 measured valence offsets at insulators, HSE06 was 0.73 eV off on average (36% of their size), mostly too low. That missed our marks, but beat predicting no change between like cases. HSE06's isotropic hyperfine couplings were a median of 22% from 9 measured ones. That missed our marks, but beat predicting no change between like cases. On SiO₂ on relaxed Si₀.₇₅Ge₀.₂₅(001): The alloy's order has two planes of pure Si and two of half Ge in turn, which a trend with depth will follow."}, {"for": ["50%: a dangling bond on Ge, backed by two Si and one Ge, with Si₀.₅Ge₀.₅"], "about": "Plane-wave PAW DFT, with waves that fade out about a cutoff of 510 eV and end at 561, the one k-point (¼, ¼, ¼) and 0.01 eV of Gaussian smearing. The meta-GGA r²SCAN and the screened hybrid HSE06 each relaxed all the atoms, at a fixed lattice. The learned potential PET-MAD proposed the forms. Each defect is in its lowest held charge, and a group such as OH is whole unless a note says otherwise. A layer's band edges are calculated apart, in the same functional on a k-mesh, and lined up by the potential at its inner atoms. They are the bulk material's, and lack a thin layer's confinement, though a monolayer's are those of the lone sheet. A crystal's have r²SCAN's shift from spin–orbit coupling, which nothing else has, and a glass's lie in the tails of its bands. Against 10 measured activation energies of H₂'s reaction with dangling bonds and of the H's loss, with zero-point terms, HSE06 was 0.35 eV off on average (16% of their size). That missed our marks, but beat predicting no change between like cases. The others' mean misses were: HISS 0.36 eV (17%), r²SCAN 0.39 eV (18%). At the Si and Ge of a channel, its barriers counted from H₂ in the gas were on average 0.33 eV too low (21%), and its energies to free an H atom 0.48 eV too high (18%). Some of the measured barriers count from H₂ dissolved in the oxide, which could move that first error by 0.1 eV (6%) either way. Those are all in Si, SiGe, SiC or SiO₂, and no other material's, passivant's or step's energy was checked. r²SCAN's anharmonic X–H stretches were on average 2.6% from 12 measured ones, some of them on free surfaces. That failed our check, as it did no better between like cases than predicting no change. Against 10 measured levels of dangling bonds at Si and SiC under SiO₂, HSE06 was 0.58 eV off on average (28% of the gap). That failed our check, as it did no better between like cases than predicting no change. On Si its +1/0 levels were on average 0.31 eV too low (28%), and its 0/−1 levels 0.13 eV too high (12%). On SiC those of a C adatom over a second-layer C, which may not be the measured centre, were 2.01 eV too high (62%). Against 46 measured levels of main-group defects in bulk crystals, placed in the middle of such stacks' channels, HSE06 gave a value for 43, and was 0.13 eV off on average (7% of the gap). That missed our marks, but beat predicting no change between like cases. Against 24 measured levels of transition metals placed likewise, HSE06 was 0.18 eV off on average (13% of the gap). That passed our check. Against 9 measured levels in insulators, which are less surely assigned, HSE06 gave a value for 7, and was 0.54 eV off on average (8% of the insulator's calculated gap), mostly too low. That missed our marks, but beat predicting no change between like cases. Against 36 measured valence offsets at insulators, HSE06 was 0.73 eV off on average (36% of their size), mostly too low. That missed our marks, but beat predicting no change between like cases. HSE06's isotropic hyperfine couplings were a median of 22% from 9 measured ones. That missed our marks, but beat predicting no change between like cases. For SiO₂ on relaxed Si₀.₅Ge₀.₅(001), the HSE06 barrier for electrons from Si₀.₅Ge₀.₅ into amorphous SiO₂, as a mean over its interfaces, is 0.82 eV (27%) under one laboratory's measurement. "}, {"for": ["75%: a dangling bond on Ge, backed by two Si and one Ge, with Si₀.₂₅Ge₀.₇₅"], "about": "Plane-wave PAW DFT, with waves that fade out about a cutoff of 510 eV and end at 561, the one k-point (¼, ¼, ¼) and 0.01 eV of Gaussian smearing. The meta-GGA r²SCAN and the screened hybrid HSE06 each relaxed all the atoms, at a fixed lattice. The learned potential PET-MAD proposed the forms. Each defect is in its lowest held charge, and a group such as OH is whole unless a note says otherwise. A layer's band edges are calculated apart, in the same functional on a k-mesh, and lined up by the potential at its inner atoms. They are the bulk material's, and lack a thin layer's confinement, though a monolayer's are those of the lone sheet. A crystal's have r²SCAN's shift from spin–orbit coupling, which nothing else has, and a glass's lie in the tails of its bands. Against 10 measured activation energies of H₂'s reaction with dangling bonds and of the H's loss, with zero-point terms, HSE06 was 0.35 eV off on average (16% of their size). That missed our marks, but beat predicting no change between like cases. The others' mean misses were: HISS 0.36 eV (17%), r²SCAN 0.39 eV (18%). At the Si and Ge of a channel, its barriers counted from H₂ in the gas were on average 0.33 eV too low (21%), and its energies to free an H atom 0.48 eV too high (18%). Some of the measured barriers count from H₂ dissolved in the oxide, which could move that first error by 0.1 eV (6%) either way. Those are all in Si, SiGe, SiC or SiO₂, and no other material's, passivant's or step's energy was checked. r²SCAN's anharmonic X–H stretches were on average 2.6% from 12 measured ones, some of them on free surfaces. That failed our check, as it did no better between like cases than predicting no change. Against 10 measured levels of dangling bonds at Si and SiC under SiO₂, HSE06 was 0.58 eV off on average (28% of the gap). That failed our check, as it did no better between like cases than predicting no change. On Si its +1/0 levels were on average 0.31 eV too low (28%), and its 0/−1 levels 0.13 eV too high (12%). On SiC those of a C adatom over a second-layer C, which may not be the measured centre, were 2.01 eV too high (62%). Against 46 measured levels of main-group defects in bulk crystals, placed in the middle of such stacks' channels, HSE06 gave a value for 43, and was 0.13 eV off on average (7% of the gap). That missed our marks, but beat predicting no change between like cases. Against 24 measured levels of transition metals placed likewise, HSE06 was 0.18 eV off on average (13% of the gap). That passed our check. Against 9 measured levels in insulators, which are less surely assigned, HSE06 gave a value for 7, and was 0.54 eV off on average (8% of the insulator's calculated gap), mostly too low. That missed our marks, but beat predicting no change between like cases. Against 36 measured valence offsets at insulators, HSE06 was 0.73 eV off on average (36% of their size), mostly too low. That missed our marks, but beat predicting no change between like cases. HSE06's isotropic hyperfine couplings were a median of 22% from 9 measured ones. That missed our marks, but beat predicting no change between like cases. For SiO₂ on relaxed Si₀.₂₅Ge₀.₇₅(001), the HSE06 barrier for electrons from Si₀.₂₅Ge₀.₇₅ into amorphous SiO₂, as a mean over its interfaces, is 0.81 eV (26%) under one laboratory's measurement. On SiO₂ on relaxed Si₀.₂₅Ge₀.₇₅(001): The alloy's order has two planes of pure Ge and two of half Ge in turn, which a trend with depth will follow."}], "members": [{"member": "25%: a dangling bond on Ge, backed by two Si and one Ge, with Si₀.₇₅Ge₀.₂₅", "note": "At mid-gap HSE06 has the charge −1 when bare, and 0 with the passivant. The stack was built round an H atom at this site, so a larger passivant may have less room than one that was there as the insulator grew. In HSE06 the passivant isn't only a cap, as it also bonds to other atoms: in charge +2 and +1, Si97. Such a charge's energies aren't those of one bond. Bare: In r²SCAN the search found a lower electronic state for charge +1, whose energy is given without a relaxation of its own. With the passivant: In r²SCAN the search found a lower electronic state for charge +2, whose energy is given without a relaxation of its own. With the passivant: In HSE06's charge +2 and +1 the defect's rebonding has left Ge100 short of a bond, about 5 Å away and 1.3 Å into the Si₀.₇₅Ge₀.₂₅ from interface 1, relaxed Si₀.₇₅Ge₀.₂₅(001) under SiO₂. In charge +1 an unpaired electron is centred there. A carrier on such an atom counts as staying at the defect, but the place given and the model of the images don't follow it there. ", "HSE06": 3.84, "HISS": 3.93, "r²SCAN": 3.91}, {"member": "50%: a dangling bond on Ge, backed by two Si and one Ge, with Si₀.₅Ge₀.₅", "note": "At mid-gap HSE06 has the charge −1 when bare, and 0 with the passivant. The stack was built round an H atom at this site, so a larger passivant may have less room than one that was there as the insulator grew. In HSE06 the passivant isn't only a cap, as it also bonds to other atoms: in charge +2 and +1, Si97. Such a charge's energies aren't those of one bond. With the passivant: In r²SCAN the search found a lower electronic state for charge +2, whose energy is given without a relaxation of its own. With the passivant: In HSE06's charge +2 and +1 the defect's rebonding has left Ge100 short of a bond, about 5 Å away and 1.3 Å into the Si₀.₅Ge₀.₅ from interface 1, relaxed Si₀.₅Ge₀.₅(001) under SiO₂. In charge +1 an unpaired electron is centred there. A carrier on such an atom counts as staying at the defect, but the place given and the model of the images don't follow it there. ", "HSE06": 3.71, "HISS": 3.93, "r²SCAN": 3.78}, {"member": "75%: a dangling bond on Ge, backed by two Si and one Ge, with Si₀.₂₅Ge₀.₇₅", "note": "At mid-gap HSE06 has the charge −1 when bare, and 0 with the passivant. The stack was built round an H atom at this site, so a larger passivant may have less room than one that was there as the insulator grew. In HSE06 the passivant isn't only a cap, as it also bonds to other atoms: in charge +2 and +1, Si97. Such a charge's energies aren't those of one bond. With the passivant: In HSE06's charge +2 and +1 the defect's rebonding has left Ge100 short of a bond, about 5 Å away and 1.3 Å into the Si₀.₂₅Ge₀.₇₅ from interface 1, relaxed Si₀.₂₅Ge₀.₇₅(001) under SiO₂. In charge +1 an unpaired electron is centred there. A carrier on such an atom counts as staying at the defect, but the place given and the model of the images don't follow it there. ", "HSE06": 3.68, "HISS": 3.87, "r²SCAN": 3.77}], "agreement": {"margin": 0.05, "all methods": {"on_each_member's_sign": {"agree": 3, "disagree": 0}, "on_each_pair's_order": {"agree": 1, "disagree": 0, "too_close_to_tell": 2}}, "HISS against HSE06": {"on_each_member's_sign": {"agree": 3, "disagree": 0}, "on_each_pair's_order": {"agree": 1, "disagree": 0, "too_close_to_tell": 2}, "mean_difference": 0.167, "mean_absolute_difference_as_percent_of_the_mean_size": 4.5, "mean_absolute_difference_in_changes_between_members_as_percent_of_their_mean_size": 81.3}, "r²SCAN against HSE06": {"on_each_member's_sign": {"agree": 3, "disagree": 0}, "on_each_pair's_order": {"agree": 2, "disagree": 0, "too_close_to_tell": 1}, "mean_difference": 0.0767, "mean_absolute_difference_as_percent_of_the_mean_size": 2.0, "mean_absolute_difference_in_changes_between_members_as_percent_of_their_mean_size": 12.5}}}, {"quantity": "the energy that passivation takes up, in eV, with atoms exchanged with their elements and the Fermi level at mid-gap in the material that each member names", "methods_and_checks": [{"for": ["25%: a dangling bond on Ge, backed by two Si and one Ge, with Si₀.₇₅Ge₀.₂₅"], "about": "Plane-wave PAW DFT, with waves that fade out about a cutoff of 510 eV and end at 561, the one k-point (¼, ¼, ¼) and 0.01 eV of Gaussian smearing. The meta-GGA r²SCAN and the screened hybrid HSE06 each relaxed all the atoms, at a fixed lattice. The learned potential PET-MAD proposed the forms. Each defect is in its lowest held charge, and a group such as OH is whole unless a note says otherwise. A layer's band edges are calculated apart, in the same functional on a k-mesh, and lined up by the potential at its inner atoms. They are the bulk material's, and lack a thin layer's confinement, though a monolayer's are those of the lone sheet. A crystal's have r²SCAN's shift from spin–orbit coupling, which nothing else has, and a glass's lie in the tails of its bands. Against 10 measured activation energies of H₂'s reaction with dangling bonds and of the H's loss, with zero-point terms, HSE06 was 0.35 eV off on average (16% of their size). That missed our marks, but beat predicting no change between like cases. The others' mean misses were: HISS 0.36 eV (17%), r²SCAN 0.39 eV (18%). At the Si and Ge of a channel, its barriers counted from H₂ in the gas were on average 0.33 eV too low (21%), and its energies to free an H atom 0.48 eV too high (18%). Some of the measured barriers count from H₂ dissolved in the oxide, which could move that first error by 0.1 eV (6%) either way. Those are all in Si, SiGe, SiC or SiO₂, and no other material's, passivant's or step's energy was checked. r²SCAN's anharmonic X–H stretches were on average 2.6% from 12 measured ones, some of them on free surfaces. That failed our check, as it did no better between like cases than predicting no change. Against 10 measured levels of dangling bonds at Si and SiC under SiO₂, HSE06 was 0.58 eV off on average (28% of the gap). That failed our check, as it did no better between like cases than predicting no change. On Si its +1/0 levels were on average 0.31 eV too low (28%), and its 0/−1 levels 0.13 eV too high (12%). On SiC those of a C adatom over a second-layer C, which may not be the measured centre, were 2.01 eV too high (62%). Against 46 measured levels of main-group defects in bulk crystals, placed in the middle of such stacks' channels, HSE06 gave a value for 43, and was 0.13 eV off on average (7% of the gap). That missed our marks, but beat predicting no change between like cases. Against 24 measured levels of transition metals placed likewise, HSE06 was 0.18 eV off on average (13% of the gap). That passed our check. Against 9 measured levels in insulators, which are less surely assigned, HSE06 gave a value for 7, and was 0.54 eV off on average (8% of the insulator's calculated gap), mostly too low. That missed our marks, but beat predicting no change between like cases. Against 36 measured valence offsets at insulators, HSE06 was 0.73 eV off on average (36% of their size), mostly too low. That missed our marks, but beat predicting no change between like cases. HSE06's isotropic hyperfine couplings were a median of 22% from 9 measured ones. That missed our marks, but beat predicting no change between like cases. On SiO₂ on relaxed Si₀.₇₅Ge₀.₂₅(001): The alloy's order has two planes of pure Si and two of half Ge in turn, which a trend with depth will follow."}, {"for": ["50%: a dangling bond on Ge, backed by two Si and one Ge, with Si₀.₅Ge₀.₅"], "about": "Plane-wave PAW DFT, with waves that fade out about a cutoff of 510 eV and end at 561, the one k-point (¼, ¼, ¼) and 0.01 eV of Gaussian smearing. The meta-GGA r²SCAN and the screened hybrid HSE06 each relaxed all the atoms, at a fixed lattice. The learned potential PET-MAD proposed the forms. Each defect is in its lowest held charge, and a group such as OH is whole unless a note says otherwise. A layer's band edges are calculated apart, in the same functional on a k-mesh, and lined up by the potential at its inner atoms. They are the bulk material's, and lack a thin layer's confinement, though a monolayer's are those of the lone sheet. A crystal's have r²SCAN's shift from spin–orbit coupling, which nothing else has, and a glass's lie in the tails of its bands. Against 10 measured activation energies of H₂'s reaction with dangling bonds and of the H's loss, with zero-point terms, HSE06 was 0.35 eV off on average (16% of their size). That missed our marks, but beat predicting no change between like cases. The others' mean misses were: HISS 0.36 eV (17%), r²SCAN 0.39 eV (18%). At the Si and Ge of a channel, its barriers counted from H₂ in the gas were on average 0.33 eV too low (21%), and its energies to free an H atom 0.48 eV too high (18%). Some of the measured barriers count from H₂ dissolved in the oxide, which could move that first error by 0.1 eV (6%) either way. Those are all in Si, SiGe, SiC or SiO₂, and no other material's, passivant's or step's energy was checked. r²SCAN's anharmonic X–H stretches were on average 2.6% from 12 measured ones, some of them on free surfaces. That failed our check, as it did no better between like cases than predicting no change. Against 10 measured levels of dangling bonds at Si and SiC under SiO₂, HSE06 was 0.58 eV off on average (28% of the gap). That failed our check, as it did no better between like cases than predicting no change. On Si its +1/0 levels were on average 0.31 eV too low (28%), and its 0/−1 levels 0.13 eV too high (12%). On SiC those of a C adatom over a second-layer C, which may not be the measured centre, were 2.01 eV too high (62%). Against 46 measured levels of main-group defects in bulk crystals, placed in the middle of such stacks' channels, HSE06 gave a value for 43, and was 0.13 eV off on average (7% of the gap). That missed our marks, but beat predicting no change between like cases. Against 24 measured levels of transition metals placed likewise, HSE06 was 0.18 eV off on average (13% of the gap). That passed our check. Against 9 measured levels in insulators, which are less surely assigned, HSE06 gave a value for 7, and was 0.54 eV off on average (8% of the insulator's calculated gap), mostly too low. That missed our marks, but beat predicting no change between like cases. Against 36 measured valence offsets at insulators, HSE06 was 0.73 eV off on average (36% of their size), mostly too low. That missed our marks, but beat predicting no change between like cases. HSE06's isotropic hyperfine couplings were a median of 22% from 9 measured ones. That missed our marks, but beat predicting no change between like cases. For SiO₂ on relaxed Si₀.₅Ge₀.₅(001), the HSE06 barrier for electrons from Si₀.₅Ge₀.₅ into amorphous SiO₂, as a mean over its interfaces, is 0.82 eV (27%) under one laboratory's measurement. "}, {"for": ["75%: a dangling bond on Ge, backed by two Si and one Ge, with Si₀.₂₅Ge₀.₇₅"], "about": "Plane-wave PAW DFT, with waves that fade out about a cutoff of 510 eV and end at 561, the one k-point (¼, ¼, ¼) and 0.01 eV of Gaussian smearing. The meta-GGA r²SCAN and the screened hybrid HSE06 each relaxed all the atoms, at a fixed lattice. The learned potential PET-MAD proposed the forms. Each defect is in its lowest held charge, and a group such as OH is whole unless a note says otherwise. A layer's band edges are calculated apart, in the same functional on a k-mesh, and lined up by the potential at its inner atoms. They are the bulk material's, and lack a thin layer's confinement, though a monolayer's are those of the lone sheet. A crystal's have r²SCAN's shift from spin–orbit coupling, which nothing else has, and a glass's lie in the tails of its bands. Against 10 measured activation energies of H₂'s reaction with dangling bonds and of the H's loss, with zero-point terms, HSE06 was 0.35 eV off on average (16% of their size). That missed our marks, but beat predicting no change between like cases. The others' mean misses were: HISS 0.36 eV (17%), r²SCAN 0.39 eV (18%). At the Si and Ge of a channel, its barriers counted from H₂ in the gas were on average 0.33 eV too low (21%), and its energies to free an H atom 0.48 eV too high (18%). Some of the measured barriers count from H₂ dissolved in the oxide, which could move that first error by 0.1 eV (6%) either way. Those are all in Si, SiGe, SiC or SiO₂, and no other material's, passivant's or step's energy was checked. r²SCAN's anharmonic X–H stretches were on average 2.6% from 12 measured ones, some of them on free surfaces. That failed our check, as it did no better between like cases than predicting no change. Against 10 measured levels of dangling bonds at Si and SiC under SiO₂, HSE06 was 0.58 eV off on average (28% of the gap). That failed our check, as it did no better between like cases than predicting no change. On Si its +1/0 levels were on average 0.31 eV too low (28%), and its 0/−1 levels 0.13 eV too high (12%). On SiC those of a C adatom over a second-layer C, which may not be the measured centre, were 2.01 eV too high (62%). Against 46 measured levels of main-group defects in bulk crystals, placed in the middle of such stacks' channels, HSE06 gave a value for 43, and was 0.13 eV off on average (7% of the gap). That missed our marks, but beat predicting no change between like cases. Against 24 measured levels of transition metals placed likewise, HSE06 was 0.18 eV off on average (13% of the gap). That passed our check. Against 9 measured levels in insulators, which are less surely assigned, HSE06 gave a value for 7, and was 0.54 eV off on average (8% of the insulator's calculated gap), mostly too low. That missed our marks, but beat predicting no change between like cases. Against 36 measured valence offsets at insulators, HSE06 was 0.73 eV off on average (36% of their size), mostly too low. That missed our marks, but beat predicting no change between like cases. HSE06's isotropic hyperfine couplings were a median of 22% from 9 measured ones. That missed our marks, but beat predicting no change between like cases. For SiO₂ on relaxed Si₀.₂₅Ge₀.₇₅(001), the HSE06 barrier for electrons from Si₀.₂₅Ge₀.₇₅ into amorphous SiO₂, as a mean over its interfaces, is 0.81 eV (26%) under one laboratory's measurement. On SiO₂ on relaxed Si₀.₂₅Ge₀.₇₅(001): The alloy's order has two planes of pure Ge and two of half Ge in turn, which a trend with depth will follow."}], "members": [{"member": "25%: a dangling bond on Ge, backed by two Si and one Ge, with Si₀.₇₅Ge₀.₂₅", "note": "At mid-gap HSE06 has the charge −1 when bare, and 0 with the passivant. The stack was built round an H atom at this site, so a larger passivant may have less room than one that was there as the insulator grew. In HSE06 the passivant isn't only a cap, as it also bonds to other atoms: in charge +2 and +1, Si97. Such a charge's energies aren't those of one bond. Bare: In r²SCAN the search found a lower electronic state for charge +1, whose energy is given without a relaxation of its own. With the passivant: In r²SCAN the search found a lower electronic state for charge +2, whose energy is given without a relaxation of its own. With the passivant: In HSE06's charge +2 and +1 the defect's rebonding has left Ge100 short of a bond, about 5 Å away and 1.3 Å into the Si₀.₇₅Ge₀.₂₅ from interface 1, relaxed Si₀.₇₅Ge₀.₂₅(001) under SiO₂. In charge +1 an unpaired electron is centred there. A carrier on such an atom counts as staying at the defect, but the place given and the model of the images don't follow it there. ", "HSE06": -3.45, "HISS": -3.7, "r²SCAN": -3.46}, {"member": "50%: a dangling bond on Ge, backed by two Si and one Ge, with Si₀.₅Ge₀.₅", "note": "At mid-gap HSE06 has the charge −1 when bare, and 0 with the passivant. The stack was built round an H atom at this site, so a larger passivant may have less room than one that was there as the insulator grew. In HSE06 the passivant isn't only a cap, as it also bonds to other atoms: in charge +2 and +1, Si97. Such a charge's energies aren't those of one bond. With the passivant: In r²SCAN the search found a lower electronic state for charge +2, whose energy is given without a relaxation of its own. With the passivant: In HSE06's charge +2 and +1 the defect's rebonding has left Ge100 short of a bond, about 5 Å away and 1.3 Å into the Si₀.₅Ge₀.₅ from interface 1, relaxed Si₀.₅Ge₀.₅(001) under SiO₂. In charge +1 an unpaired electron is centred there. A carrier on such an atom counts as staying at the defect, but the place given and the model of the images don't follow it there. ", "HSE06": -3.32, "HISS": -3.7, "r²SCAN": -3.33}, {"member": "75%: a dangling bond on Ge, backed by two Si and one Ge, with Si₀.₂₅Ge₀.₇₅", "note": "At mid-gap HSE06 has the charge −1 when bare, and 0 with the passivant. The stack was built round an H atom at this site, so a larger passivant may have less room than one that was there as the insulator grew. In HSE06 the passivant isn't only a cap, as it also bonds to other atoms: in charge +2 and +1, Si97. Such a charge's energies aren't those of one bond. With the passivant: In HSE06's charge +2 and +1 the defect's rebonding has left Ge100 short of a bond, about 5 Å away and 1.3 Å into the Si₀.₂₅Ge₀.₇₅ from interface 1, relaxed Si₀.₂₅Ge₀.₇₅(001) under SiO₂. In charge +1 an unpaired electron is centred there. A carrier on such an atom counts as staying at the defect, but the place given and the model of the images don't follow it there. ", "HSE06": -3.29, "HISS": -3.64, "r²SCAN": -3.32}], "agreement": {"margin": 0.05, "all methods": {"on_each_member's_sign": {"agree": 3, "disagree": 0}, "on_each_pair's_order": {"agree": 1, "disagree": 0, "too_close_to_tell": 2}}, "HISS against HSE06": {"on_each_member's_sign": {"agree": 3, "disagree": 0}, "on_each_pair's_order": {"agree": 1, "disagree": 0, "too_close_to_tell": 2}, "mean_difference": -0.327, "mean_absolute_difference_as_percent_of_the_mean_size": 9.7, "mean_absolute_difference_in_changes_between_members_as_percent_of_their_mean_size": 81.3}, "r²SCAN against HSE06": {"on_each_member's_sign": {"agree": 3, "disagree": 0}, "on_each_pair's_order": {"agree": 2, "disagree": 0, "too_close_to_tell": 1}, "mean_difference": -0.0167, "mean_absolute_difference_as_percent_of_the_mean_size": 0.5, "mean_absolute_difference_in_changes_between_members_as_percent_of_their_mean_size": 12.5}}}, {"quantity": "the level +2/+1 with the passivant, in eV over the valence edge of the material that each member names", "methods_and_checks": [{"for": ["25%: a dangling bond on Ge, backed by two Si and one Ge, with Si₀.₇₅Ge₀.₂₅"], "about": "Plane-wave PAW DFT, with waves that fade out about a cutoff of 510 eV and end at 561, the one k-point (¼, ¼, ¼) and 0.01 eV of Gaussian smearing. The meta-GGA r²SCAN and the screened hybrid HSE06 each relaxed all the atoms, at a fixed lattice. The learned potential PET-MAD proposed the forms. Each defect is in its lowest held charge, and a group such as OH is whole unless a note says otherwise. A layer's band edges are calculated apart, in the same functional on a k-mesh, and lined up by the potential at its inner atoms. They are the bulk material's, and lack a thin layer's confinement, though a monolayer's are those of the lone sheet. A crystal's have r²SCAN's shift from spin–orbit coupling, which nothing else has, and a glass's lie in the tails of its bands. Against 10 measured activation energies of H₂'s reaction with dangling bonds and of the H's loss, with zero-point terms, HSE06 was 0.35 eV off on average (16% of their size). That missed our marks, but beat predicting no change between like cases. The others' mean misses were: HISS 0.36 eV (17%), r²SCAN 0.39 eV (18%). At the Si and Ge of a channel, its barriers counted from H₂ in the gas were on average 0.33 eV too low (21%), and its energies to free an H atom 0.48 eV too high (18%). Some of the measured barriers count from H₂ dissolved in the oxide, which could move that first error by 0.1 eV (6%) either way. Those are all in Si, SiGe, SiC or SiO₂, and no other material's, passivant's or step's energy was checked. r²SCAN's anharmonic X–H stretches were on average 2.6% from 12 measured ones, some of them on free surfaces. That failed our check, as it did no better between like cases than predicting no change. Against 10 measured levels of dangling bonds at Si and SiC under SiO₂, HSE06 was 0.58 eV off on average (28% of the gap). That failed our check, as it did no better between like cases than predicting no change. On Si its +1/0 levels were on average 0.31 eV too low (28%), and its 0/−1 levels 0.13 eV too high (12%). On SiC those of a C adatom over a second-layer C, which may not be the measured centre, were 2.01 eV too high (62%). Against 46 measured levels of main-group defects in bulk crystals, placed in the middle of such stacks' channels, HSE06 gave a value for 43, and was 0.13 eV off on average (7% of the gap). That missed our marks, but beat predicting no change between like cases. Against 24 measured levels of transition metals placed likewise, HSE06 was 0.18 eV off on average (13% of the gap). That passed our check. Against 9 measured levels in insulators, which are less surely assigned, HSE06 gave a value for 7, and was 0.54 eV off on average (8% of the insulator's calculated gap), mostly too low. That missed our marks, but beat predicting no change between like cases. Against 36 measured valence offsets at insulators, HSE06 was 0.73 eV off on average (36% of their size), mostly too low. That missed our marks, but beat predicting no change between like cases. HSE06's isotropic hyperfine couplings were a median of 22% from 9 measured ones. That missed our marks, but beat predicting no change between like cases. On SiO₂ on relaxed Si₀.₇₅Ge₀.₂₅(001): The alloy's order has two planes of pure Si and two of half Ge in turn, which a trend with depth will follow."}, {"for": ["50%: a dangling bond on Ge, backed by two Si and one Ge, with Si₀.₅Ge₀.₅"], "about": "Plane-wave PAW DFT, with waves that fade out about a cutoff of 510 eV and end at 561, the one k-point (¼, ¼, ¼) and 0.01 eV of Gaussian smearing. The meta-GGA r²SCAN and the screened hybrid HSE06 each relaxed all the atoms, at a fixed lattice. The learned potential PET-MAD proposed the forms. Each defect is in its lowest held charge, and a group such as OH is whole unless a note says otherwise. A layer's band edges are calculated apart, in the same functional on a k-mesh, and lined up by the potential at its inner atoms. They are the bulk material's, and lack a thin layer's confinement, though a monolayer's are those of the lone sheet. A crystal's have r²SCAN's shift from spin–orbit coupling, which nothing else has, and a glass's lie in the tails of its bands. Against 10 measured activation energies of H₂'s reaction with dangling bonds and of the H's loss, with zero-point terms, HSE06 was 0.35 eV off on average (16% of their size). That missed our marks, but beat predicting no change between like cases. The others' mean misses were: HISS 0.36 eV (17%), r²SCAN 0.39 eV (18%). At the Si and Ge of a channel, its barriers counted from H₂ in the gas were on average 0.33 eV too low (21%), and its energies to free an H atom 0.48 eV too high (18%). Some of the measured barriers count from H₂ dissolved in the oxide, which could move that first error by 0.1 eV (6%) either way. Those are all in Si, SiGe, SiC or SiO₂, and no other material's, passivant's or step's energy was checked. r²SCAN's anharmonic X–H stretches were on average 2.6% from 12 measured ones, some of them on free surfaces. That failed our check, as it did no better between like cases than predicting no change. Against 10 measured levels of dangling bonds at Si and SiC under SiO₂, HSE06 was 0.58 eV off on average (28% of the gap). That failed our check, as it did no better between like cases than predicting no change. On Si its +1/0 levels were on average 0.31 eV too low (28%), and its 0/−1 levels 0.13 eV too high (12%). On SiC those of a C adatom over a second-layer C, which may not be the measured centre, were 2.01 eV too high (62%). Against 46 measured levels of main-group defects in bulk crystals, placed in the middle of such stacks' channels, HSE06 gave a value for 43, and was 0.13 eV off on average (7% of the gap). That missed our marks, but beat predicting no change between like cases. Against 24 measured levels of transition metals placed likewise, HSE06 was 0.18 eV off on average (13% of the gap). That passed our check. Against 9 measured levels in insulators, which are less surely assigned, HSE06 gave a value for 7, and was 0.54 eV off on average (8% of the insulator's calculated gap), mostly too low. That missed our marks, but beat predicting no change between like cases. Against 36 measured valence offsets at insulators, HSE06 was 0.73 eV off on average (36% of their size), mostly too low. That missed our marks, but beat predicting no change between like cases. HSE06's isotropic hyperfine couplings were a median of 22% from 9 measured ones. That missed our marks, but beat predicting no change between like cases. For SiO₂ on relaxed Si₀.₅Ge₀.₅(001), the HSE06 barrier for electrons from Si₀.₅Ge₀.₅ into amorphous SiO₂, as a mean over its interfaces, is 0.82 eV (27%) under one laboratory's measurement. "}, {"for": ["75%: a dangling bond on Ge, backed by two Si and one Ge, with Si₀.₂₅Ge₀.₇₅"], "about": "Plane-wave PAW DFT, with waves that fade out about a cutoff of 510 eV and end at 561, the one k-point (¼, ¼, ¼) and 0.01 eV of Gaussian smearing. The meta-GGA r²SCAN and the screened hybrid HSE06 each relaxed all the atoms, at a fixed lattice. The learned potential PET-MAD proposed the forms. Each defect is in its lowest held charge, and a group such as OH is whole unless a note says otherwise. A layer's band edges are calculated apart, in the same functional on a k-mesh, and lined up by the potential at its inner atoms. They are the bulk material's, and lack a thin layer's confinement, though a monolayer's are those of the lone sheet. A crystal's have r²SCAN's shift from spin–orbit coupling, which nothing else has, and a glass's lie in the tails of its bands. Against 10 measured activation energies of H₂'s reaction with dangling bonds and of the H's loss, with zero-point terms, HSE06 was 0.35 eV off on average (16% of their size). That missed our marks, but beat predicting no change between like cases. The others' mean misses were: HISS 0.36 eV (17%), r²SCAN 0.39 eV (18%). At the Si and Ge of a channel, its barriers counted from H₂ in the gas were on average 0.33 eV too low (21%), and its energies to free an H atom 0.48 eV too high (18%). Some of the measured barriers count from H₂ dissolved in the oxide, which could move that first error by 0.1 eV (6%) either way. Those are all in Si, SiGe, SiC or SiO₂, and no other material's, passivant's or step's energy was checked. r²SCAN's anharmonic X–H stretches were on average 2.6% from 12 measured ones, some of them on free surfaces. That failed our check, as it did no better between like cases than predicting no change. Against 10 measured levels of dangling bonds at Si and SiC under SiO₂, HSE06 was 0.58 eV off on average (28% of the gap). That failed our check, as it did no better between like cases than predicting no change. On Si its +1/0 levels were on average 0.31 eV too low (28%), and its 0/−1 levels 0.13 eV too high (12%). On SiC those of a C adatom over a second-layer C, which may not be the measured centre, were 2.01 eV too high (62%). Against 46 measured levels of main-group defects in bulk crystals, placed in the middle of such stacks' channels, HSE06 gave a value for 43, and was 0.13 eV off on average (7% of the gap). That missed our marks, but beat predicting no change between like cases. Against 24 measured levels of transition metals placed likewise, HSE06 was 0.18 eV off on average (13% of the gap). That passed our check. Against 9 measured levels in insulators, which are less surely assigned, HSE06 gave a value for 7, and was 0.54 eV off on average (8% of the insulator's calculated gap), mostly too low. That missed our marks, but beat predicting no change between like cases. Against 36 measured valence offsets at insulators, HSE06 was 0.73 eV off on average (36% of their size), mostly too low. That missed our marks, but beat predicting no change between like cases. HSE06's isotropic hyperfine couplings were a median of 22% from 9 measured ones. That missed our marks, but beat predicting no change between like cases. For SiO₂ on relaxed Si₀.₂₅Ge₀.₇₅(001), the HSE06 barrier for electrons from Si₀.₂₅Ge₀.₇₅ into amorphous SiO₂, as a mean over its interfaces, is 0.81 eV (26%) under one laboratory's measurement. On SiO₂ on relaxed Si₀.₂₅Ge₀.₇₅(001): The alloy's order has two planes of pure Ge and two of half Ge in turn, which a trend with depth will follow."}], "members": [{"member": "25%: a dangling bond on Ge, backed by two Si and one Ge, with Si₀.₇₅Ge₀.₂₅", "note": "In HSE06 these two charges are never the lowest together. The stack was built round an H atom at this site, so a larger passivant may have less room than one that was there as the insulator grew. In HSE06 the passivant isn't only a cap, as it also bonds to other atoms: in charge +2 and +1, Si97. Such a charge's energies aren't those of one bond. Bare: In r²SCAN the search found a lower electronic state for charge +1, whose energy is given without a relaxation of its own. With the passivant: In r²SCAN the search found a lower electronic state for charge +2, whose energy is given without a relaxation of its own. With the passivant: In HSE06's charge +2 and +1 the defect's rebonding has left Ge100 short of a bond, about 5 Å away and 1.3 Å into the Si₀.₇₅Ge₀.₂₅ from interface 1, relaxed Si₀.₇₅Ge₀.₂₅(001) under SiO₂. In charge +1 an unpaired electron is centred there. A carrier on such an atom counts as staying at the defect, but the place given and the model of the images don't follow it there. ", "HISS": -0.09}, {"member": "50%: a dangling bond on Ge, backed by two Si and one Ge, with Si₀.₅Ge₀.₅", "note": "In HSE06 these two charges are never the lowest together. The stack was built round an H atom at this site, so a larger passivant may have less room than one that was there as the insulator grew. In HSE06 the passivant isn't only a cap, as it also bonds to other atoms: in charge +2 and +1, Si97. Such a charge's energies aren't those of one bond. With the passivant: In r²SCAN the search found a lower electronic state for charge +2, whose energy is given without a relaxation of its own. With the passivant: In HSE06's charge +2 and +1 the defect's rebonding has left Ge100 short of a bond, about 5 Å away and 1.3 Å into the Si₀.₅Ge₀.₅ from interface 1, relaxed Si₀.₅Ge₀.₅(001) under SiO₂. In charge +1 an unpaired electron is centred there. A carrier on such an atom counts as staying at the defect, but the place given and the model of the images don't follow it there. "}, {"member": "75%: a dangling bond on Ge, backed by two Si and one Ge, with Si₀.₂₅Ge₀.₇₅", "note": "In HSE06 these two charges are never the lowest together. The stack was built round an H atom at this site, so a larger passivant may have less room than one that was there as the insulator grew. In HSE06 the passivant isn't only a cap, as it also bonds to other atoms: in charge +2 and +1, Si97. Such a charge's energies aren't those of one bond. With the passivant: In HSE06's charge +2 and +1 the defect's rebonding has left Ge100 short of a bond, about 5 Å away and 1.3 Å into the Si₀.₂₅Ge₀.₇₅ from interface 1, relaxed Si₀.₂₅Ge₀.₇₅(001) under SiO₂. In charge +1 an unpaired electron is centred there. A carrier on such an atom counts as staying at the defect, but the place given and the model of the images don't follow it there. ", "TASK": -0.4}]}, {"quantity": "the level +2/0 with the passivant, in eV over the valence edge of the material that each member names", "methods_and_checks": [{"for": ["25%: a dangling bond on Ge, backed by two Si and one Ge, with Si₀.₇₅Ge₀.₂₅"], "about": "Plane-wave PAW DFT, with waves that fade out about a cutoff of 510 eV and end at 561, the one k-point (¼, ¼, ¼) and 0.01 eV of Gaussian smearing. The meta-GGA r²SCAN and the screened hybrid HSE06 each relaxed all the atoms, at a fixed lattice. The learned potential PET-MAD proposed the forms. Each defect is in its lowest held charge, and a group such as OH is whole unless a note says otherwise. A layer's band edges are calculated apart, in the same functional on a k-mesh, and lined up by the potential at its inner atoms. They are the bulk material's, and lack a thin layer's confinement, though a monolayer's are those of the lone sheet. A crystal's have r²SCAN's shift from spin–orbit coupling, which nothing else has, and a glass's lie in the tails of its bands. Against 10 measured activation energies of H₂'s reaction with dangling bonds and of the H's loss, with zero-point terms, HSE06 was 0.35 eV off on average (16% of their size). That missed our marks, but beat predicting no change between like cases. The others' mean misses were: HISS 0.36 eV (17%), r²SCAN 0.39 eV (18%). At the Si and Ge of a channel, its barriers counted from H₂ in the gas were on average 0.33 eV too low (21%), and its energies to free an H atom 0.48 eV too high (18%). Some of the measured barriers count from H₂ dissolved in the oxide, which could move that first error by 0.1 eV (6%) either way. Those are all in Si, SiGe, SiC or SiO₂, and no other material's, passivant's or step's energy was checked. r²SCAN's anharmonic X–H stretches were on average 2.6% from 12 measured ones, some of them on free surfaces. That failed our check, as it did no better between like cases than predicting no change. Against 10 measured levels of dangling bonds at Si and SiC under SiO₂, HSE06 was 0.58 eV off on average (28% of the gap). That failed our check, as it did no better between like cases than predicting no change. On Si its +1/0 levels were on average 0.31 eV too low (28%), and its 0/−1 levels 0.13 eV too high (12%). On SiC those of a C adatom over a second-layer C, which may not be the measured centre, were 2.01 eV too high (62%). Against 46 measured levels of main-group defects in bulk crystals, placed in the middle of such stacks' channels, HSE06 gave a value for 43, and was 0.13 eV off on average (7% of the gap). That missed our marks, but beat predicting no change between like cases. Against 24 measured levels of transition metals placed likewise, HSE06 was 0.18 eV off on average (13% of the gap). That passed our check. Against 9 measured levels in insulators, which are less surely assigned, HSE06 gave a value for 7, and was 0.54 eV off on average (8% of the insulator's calculated gap), mostly too low. That missed our marks, but beat predicting no change between like cases. Against 36 measured valence offsets at insulators, HSE06 was 0.73 eV off on average (36% of their size), mostly too low. That missed our marks, but beat predicting no change between like cases. HSE06's isotropic hyperfine couplings were a median of 22% from 9 measured ones. That missed our marks, but beat predicting no change between like cases. On SiO₂ on relaxed Si₀.₇₅Ge₀.₂₅(001): The alloy's order has two planes of pure Si and two of half Ge in turn, which a trend with depth will follow."}, {"for": ["50%: a dangling bond on Ge, backed by two Si and one Ge, with Si₀.₅Ge₀.₅"], "about": "Plane-wave PAW DFT, with waves that fade out about a cutoff of 510 eV and end at 561, the one k-point (¼, ¼, ¼) and 0.01 eV of Gaussian smearing. The meta-GGA r²SCAN and the screened hybrid HSE06 each relaxed all the atoms, at a fixed lattice. The learned potential PET-MAD proposed the forms. Each defect is in its lowest held charge, and a group such as OH is whole unless a note says otherwise. A layer's band edges are calculated apart, in the same functional on a k-mesh, and lined up by the potential at its inner atoms. They are the bulk material's, and lack a thin layer's confinement, though a monolayer's are those of the lone sheet. A crystal's have r²SCAN's shift from spin–orbit coupling, which nothing else has, and a glass's lie in the tails of its bands. Against 10 measured activation energies of H₂'s reaction with dangling bonds and of the H's loss, with zero-point terms, HSE06 was 0.35 eV off on average (16% of their size). That missed our marks, but beat predicting no change between like cases. The others' mean misses were: HISS 0.36 eV (17%), r²SCAN 0.39 eV (18%). At the Si and Ge of a channel, its barriers counted from H₂ in the gas were on average 0.33 eV too low (21%), and its energies to free an H atom 0.48 eV too high (18%). Some of the measured barriers count from H₂ dissolved in the oxide, which could move that first error by 0.1 eV (6%) either way. Those are all in Si, SiGe, SiC or SiO₂, and no other material's, passivant's or step's energy was checked. r²SCAN's anharmonic X–H stretches were on average 2.6% from 12 measured ones, some of them on free surfaces. That failed our check, as it did no better between like cases than predicting no change. Against 10 measured levels of dangling bonds at Si and SiC under SiO₂, HSE06 was 0.58 eV off on average (28% of the gap). That failed our check, as it did no better between like cases than predicting no change. On Si its +1/0 levels were on average 0.31 eV too low (28%), and its 0/−1 levels 0.13 eV too high (12%). On SiC those of a C adatom over a second-layer C, which may not be the measured centre, were 2.01 eV too high (62%). Against 46 measured levels of main-group defects in bulk crystals, placed in the middle of such stacks' channels, HSE06 gave a value for 43, and was 0.13 eV off on average (7% of the gap). That missed our marks, but beat predicting no change between like cases. Against 24 measured levels of transition metals placed likewise, HSE06 was 0.18 eV off on average (13% of the gap). That passed our check. Against 9 measured levels in insulators, which are less surely assigned, HSE06 gave a value for 7, and was 0.54 eV off on average (8% of the insulator's calculated gap), mostly too low. That missed our marks, but beat predicting no change between like cases. Against 36 measured valence offsets at insulators, HSE06 was 0.73 eV off on average (36% of their size), mostly too low. That missed our marks, but beat predicting no change between like cases. HSE06's isotropic hyperfine couplings were a median of 22% from 9 measured ones. That missed our marks, but beat predicting no change between like cases. For SiO₂ on relaxed Si₀.₅Ge₀.₅(001), the HSE06 barrier for electrons from Si₀.₅Ge₀.₅ into amorphous SiO₂, as a mean over its interfaces, is 0.82 eV (27%) under one laboratory's measurement. "}, {"for": ["75%: a dangling bond on Ge, backed by two Si and one Ge, with Si₀.₂₅Ge₀.₇₅"], "about": "Plane-wave PAW DFT, with waves that fade out about a cutoff of 510 eV and end at 561, the one k-point (¼, ¼, ¼) and 0.01 eV of Gaussian smearing. The meta-GGA r²SCAN and the screened hybrid HSE06 each relaxed all the atoms, at a fixed lattice. The learned potential PET-MAD proposed the forms. Each defect is in its lowest held charge, and a group such as OH is whole unless a note says otherwise. A layer's band edges are calculated apart, in the same functional on a k-mesh, and lined up by the potential at its inner atoms. They are the bulk material's, and lack a thin layer's confinement, though a monolayer's are those of the lone sheet. A crystal's have r²SCAN's shift from spin–orbit coupling, which nothing else has, and a glass's lie in the tails of its bands. Against 10 measured activation energies of H₂'s reaction with dangling bonds and of the H's loss, with zero-point terms, HSE06 was 0.35 eV off on average (16% of their size). That missed our marks, but beat predicting no change between like cases. The others' mean misses were: HISS 0.36 eV (17%), r²SCAN 0.39 eV (18%). At the Si and Ge of a channel, its barriers counted from H₂ in the gas were on average 0.33 eV too low (21%), and its energies to free an H atom 0.48 eV too high (18%). Some of the measured barriers count from H₂ dissolved in the oxide, which could move that first error by 0.1 eV (6%) either way. Those are all in Si, SiGe, SiC or SiO₂, and no other material's, passivant's or step's energy was checked. r²SCAN's anharmonic X–H stretches were on average 2.6% from 12 measured ones, some of them on free surfaces. That failed our check, as it did no better between like cases than predicting no change. Against 10 measured levels of dangling bonds at Si and SiC under SiO₂, HSE06 was 0.58 eV off on average (28% of the gap). That failed our check, as it did no better between like cases than predicting no change. On Si its +1/0 levels were on average 0.31 eV too low (28%), and its 0/−1 levels 0.13 eV too high (12%). On SiC those of a C adatom over a second-layer C, which may not be the measured centre, were 2.01 eV too high (62%). Against 46 measured levels of main-group defects in bulk crystals, placed in the middle of such stacks' channels, HSE06 gave a value for 43, and was 0.13 eV off on average (7% of the gap). That missed our marks, but beat predicting no change between like cases. Against 24 measured levels of transition metals placed likewise, HSE06 was 0.18 eV off on average (13% of the gap). That passed our check. Against 9 measured levels in insulators, which are less surely assigned, HSE06 gave a value for 7, and was 0.54 eV off on average (8% of the insulator's calculated gap), mostly too low. That missed our marks, but beat predicting no change between like cases. Against 36 measured valence offsets at insulators, HSE06 was 0.73 eV off on average (36% of their size), mostly too low. That missed our marks, but beat predicting no change between like cases. HSE06's isotropic hyperfine couplings were a median of 22% from 9 measured ones. That missed our marks, but beat predicting no change between like cases. For SiO₂ on relaxed Si₀.₂₅Ge₀.₇₅(001), the HSE06 barrier for electrons from Si₀.₂₅Ge₀.₇₅ into amorphous SiO₂, as a mean over its interfaces, is 0.81 eV (26%) under one laboratory's measurement. On SiO₂ on relaxed Si₀.₂₅Ge₀.₇₅(001): The alloy's order has two planes of pure Ge and two of half Ge in turn, which a trend with depth will follow."}], "members": [{"member": "25%: a dangling bond on Ge, backed by two Si and one Ge, with Si₀.₇₅Ge₀.₂₅", "note": "The stack was built round an H atom at this site, so a larger passivant may have less room than one that was there as the insulator grew. In HSE06 the passivant isn't only a cap, as it also bonds to other atoms: in charge +2 and +1, Si97. Such a charge's energies aren't those of one bond. Bare: In r²SCAN the search found a lower electronic state for charge +1, whose energy is given without a relaxation of its own. With the passivant: In r²SCAN the search found a lower electronic state for charge +2, whose energy is given without a relaxation of its own. With the passivant: In HSE06's charge +2 and +1 the defect's rebonding has left Ge100 short of a bond, about 5 Å away and 1.3 Å into the Si₀.₇₅Ge₀.₂₅ from interface 1, relaxed Si₀.₇₅Ge₀.₂₅(001) under SiO₂. In charge +1 an unpaired electron is centred there. A carrier on such an atom counts as staying at the defect, but the place given and the model of the images don't follow it there. ", "HSE06": -0.3, "r²SCAN": -0.4}, {"member": "50%: a dangling bond on Ge, backed by two Si and one Ge, with Si₀.₅Ge₀.₅", "note": "The stack was built round an H atom at this site, so a larger passivant may have less room than one that was there as the insulator grew. In HSE06 the passivant isn't only a cap, as it also bonds to other atoms: in charge +2 and +1, Si97. Such a charge's energies aren't those of one bond. With the passivant: In r²SCAN the search found a lower electronic state for charge +2, whose energy is given without a relaxation of its own. With the passivant: In HSE06's charge +2 and +1 the defect's rebonding has left Ge100 short of a bond, about 5 Å away and 1.3 Å into the Si₀.₅Ge₀.₅ from interface 1, relaxed Si₀.₅Ge₀.₅(001) under SiO₂. In charge +1 an unpaired electron is centred there. A carrier on such an atom counts as staying at the defect, but the place given and the model of the images don't follow it there. ", "r²SCAN": -0.48}, {"member": "75%: a dangling bond on Ge, backed by two Si and one Ge, with Si₀.₂₅Ge₀.₇₅", "note": "The stack was built round an H atom at this site, so a larger passivant may have less room than one that was there as the insulator grew. In HSE06 the passivant isn't only a cap, as it also bonds to other atoms: in charge +2 and +1, Si97. Such a charge's energies aren't those of one bond. With the passivant: In HSE06's charge +2 and +1 the defect's rebonding has left Ge100 short of a bond, about 5 Å away and 1.3 Å into the Si₀.₂₅Ge₀.₇₅ from interface 1, relaxed Si₀.₂₅Ge₀.₇₅(001) under SiO₂. In charge +1 an unpaired electron is centred there. A carrier on such an atom counts as staying at the defect, but the place given and the model of the images don't follow it there. ", "HSE06": -0.51, "TASK": -0.77}]}, {"quantity": "the level +1/0 with the passivant, in eV over the valence edge of the material that each member names", "methods_and_checks": [{"for": ["25%: a dangling bond on Ge, backed by two Si and one Ge, with Si₀.₇₅Ge₀.₂₅"], "about": "Plane-wave PAW DFT, with waves that fade out about a cutoff of 510 eV and end at 561, the one k-point (¼, ¼, ¼) and 0.01 eV of Gaussian smearing. The meta-GGA r²SCAN and the screened hybrid HSE06 each relaxed all the atoms, at a fixed lattice. The learned potential PET-MAD proposed the forms. Each defect is in its lowest held charge, and a group such as OH is whole unless a note says otherwise. A layer's band edges are calculated apart, in the same functional on a k-mesh, and lined up by the potential at its inner atoms. They are the bulk material's, and lack a thin layer's confinement, though a monolayer's are those of the lone sheet. A crystal's have r²SCAN's shift from spin–orbit coupling, which nothing else has, and a glass's lie in the tails of its bands. Against 10 measured activation energies of H₂'s reaction with dangling bonds and of the H's loss, with zero-point terms, HSE06 was 0.35 eV off on average (16% of their size). That missed our marks, but beat predicting no change between like cases. The others' mean misses were: HISS 0.36 eV (17%), r²SCAN 0.39 eV (18%). At the Si and Ge of a channel, its barriers counted from H₂ in the gas were on average 0.33 eV too low (21%), and its energies to free an H atom 0.48 eV too high (18%). Some of the measured barriers count from H₂ dissolved in the oxide, which could move that first error by 0.1 eV (6%) either way. Those are all in Si, SiGe, SiC or SiO₂, and no other material's, passivant's or step's energy was checked. r²SCAN's anharmonic X–H stretches were on average 2.6% from 12 measured ones, some of them on free surfaces. That failed our check, as it did no better between like cases than predicting no change. Against 10 measured levels of dangling bonds at Si and SiC under SiO₂, HSE06 was 0.58 eV off on average (28% of the gap). That failed our check, as it did no better between like cases than predicting no change. On Si its +1/0 levels were on average 0.31 eV too low (28%), and its 0/−1 levels 0.13 eV too high (12%). On SiC those of a C adatom over a second-layer C, which may not be the measured centre, were 2.01 eV too high (62%). Against 46 measured levels of main-group defects in bulk crystals, placed in the middle of such stacks' channels, HSE06 gave a value for 43, and was 0.13 eV off on average (7% of the gap). That missed our marks, but beat predicting no change between like cases. Against 24 measured levels of transition metals placed likewise, HSE06 was 0.18 eV off on average (13% of the gap). That passed our check. Against 9 measured levels in insulators, which are less surely assigned, HSE06 gave a value for 7, and was 0.54 eV off on average (8% of the insulator's calculated gap), mostly too low. That missed our marks, but beat predicting no change between like cases. Against 36 measured valence offsets at insulators, HSE06 was 0.73 eV off on average (36% of their size), mostly too low. That missed our marks, but beat predicting no change between like cases. HSE06's isotropic hyperfine couplings were a median of 22% from 9 measured ones. That missed our marks, but beat predicting no change between like cases. On SiO₂ on relaxed Si₀.₇₅Ge₀.₂₅(001): The alloy's order has two planes of pure Si and two of half Ge in turn, which a trend with depth will follow."}, {"for": ["50%: a dangling bond on Ge, backed by two Si and one Ge, with Si₀.₅Ge₀.₅"], "about": "Plane-wave PAW DFT, with waves that fade out about a cutoff of 510 eV and end at 561, the one k-point (¼, ¼, ¼) and 0.01 eV of Gaussian smearing. The meta-GGA r²SCAN and the screened hybrid HSE06 each relaxed all the atoms, at a fixed lattice. The learned potential PET-MAD proposed the forms. Each defect is in its lowest held charge, and a group such as OH is whole unless a note says otherwise. A layer's band edges are calculated apart, in the same functional on a k-mesh, and lined up by the potential at its inner atoms. They are the bulk material's, and lack a thin layer's confinement, though a monolayer's are those of the lone sheet. A crystal's have r²SCAN's shift from spin–orbit coupling, which nothing else has, and a glass's lie in the tails of its bands. Against 10 measured activation energies of H₂'s reaction with dangling bonds and of the H's loss, with zero-point terms, HSE06 was 0.35 eV off on average (16% of their size). That missed our marks, but beat predicting no change between like cases. The others' mean misses were: HISS 0.36 eV (17%), r²SCAN 0.39 eV (18%). At the Si and Ge of a channel, its barriers counted from H₂ in the gas were on average 0.33 eV too low (21%), and its energies to free an H atom 0.48 eV too high (18%). Some of the measured barriers count from H₂ dissolved in the oxide, which could move that first error by 0.1 eV (6%) either way. Those are all in Si, SiGe, SiC or SiO₂, and no other material's, passivant's or step's energy was checked. r²SCAN's anharmonic X–H stretches were on average 2.6% from 12 measured ones, some of them on free surfaces. That failed our check, as it did no better between like cases than predicting no change. Against 10 measured levels of dangling bonds at Si and SiC under SiO₂, HSE06 was 0.58 eV off on average (28% of the gap). That failed our check, as it did no better between like cases than predicting no change. On Si its +1/0 levels were on average 0.31 eV too low (28%), and its 0/−1 levels 0.13 eV too high (12%). On SiC those of a C adatom over a second-layer C, which may not be the measured centre, were 2.01 eV too high (62%). Against 46 measured levels of main-group defects in bulk crystals, placed in the middle of such stacks' channels, HSE06 gave a value for 43, and was 0.13 eV off on average (7% of the gap). That missed our marks, but beat predicting no change between like cases. Against 24 measured levels of transition metals placed likewise, HSE06 was 0.18 eV off on average (13% of the gap). That passed our check. Against 9 measured levels in insulators, which are less surely assigned, HSE06 gave a value for 7, and was 0.54 eV off on average (8% of the insulator's calculated gap), mostly too low. That missed our marks, but beat predicting no change between like cases. Against 36 measured valence offsets at insulators, HSE06 was 0.73 eV off on average (36% of their size), mostly too low. That missed our marks, but beat predicting no change between like cases. HSE06's isotropic hyperfine couplings were a median of 22% from 9 measured ones. That missed our marks, but beat predicting no change between like cases. For SiO₂ on relaxed Si₀.₅Ge₀.₅(001), the HSE06 barrier for electrons from Si₀.₅Ge₀.₅ into amorphous SiO₂, as a mean over its interfaces, is 0.82 eV (27%) under one laboratory's measurement. "}, {"for": ["75%: a dangling bond on Ge, backed by two Si and one Ge, with Si₀.₂₅Ge₀.₇₅"], "about": "Plane-wave PAW DFT, with waves that fade out about a cutoff of 510 eV and end at 561, the one k-point (¼, ¼, ¼) and 0.01 eV of Gaussian smearing. The meta-GGA r²SCAN and the screened hybrid HSE06 each relaxed all the atoms, at a fixed lattice. The learned potential PET-MAD proposed the forms. Each defect is in its lowest held charge, and a group such as OH is whole unless a note says otherwise. A layer's band edges are calculated apart, in the same functional on a k-mesh, and lined up by the potential at its inner atoms. They are the bulk material's, and lack a thin layer's confinement, though a monolayer's are those of the lone sheet. A crystal's have r²SCAN's shift from spin–orbit coupling, which nothing else has, and a glass's lie in the tails of its bands. Against 10 measured activation energies of H₂'s reaction with dangling bonds and of the H's loss, with zero-point terms, HSE06 was 0.35 eV off on average (16% of their size). That missed our marks, but beat predicting no change between like cases. The others' mean misses were: HISS 0.36 eV (17%), r²SCAN 0.39 eV (18%). At the Si and Ge of a channel, its barriers counted from H₂ in the gas were on average 0.33 eV too low (21%), and its energies to free an H atom 0.48 eV too high (18%). Some of the measured barriers count from H₂ dissolved in the oxide, which could move that first error by 0.1 eV (6%) either way. Those are all in Si, SiGe, SiC or SiO₂, and no other material's, passivant's or step's energy was checked. r²SCAN's anharmonic X–H stretches were on average 2.6% from 12 measured ones, some of them on free surfaces. That failed our check, as it did no better between like cases than predicting no change. Against 10 measured levels of dangling bonds at Si and SiC under SiO₂, HSE06 was 0.58 eV off on average (28% of the gap). That failed our check, as it did no better between like cases than predicting no change. On Si its +1/0 levels were on average 0.31 eV too low (28%), and its 0/−1 levels 0.13 eV too high (12%). On SiC those of a C adatom over a second-layer C, which may not be the measured centre, were 2.01 eV too high (62%). Against 46 measured levels of main-group defects in bulk crystals, placed in the middle of such stacks' channels, HSE06 gave a value for 43, and was 0.13 eV off on average (7% of the gap). That missed our marks, but beat predicting no change between like cases. Against 24 measured levels of transition metals placed likewise, HSE06 was 0.18 eV off on average (13% of the gap). That passed our check. Against 9 measured levels in insulators, which are less surely assigned, HSE06 gave a value for 7, and was 0.54 eV off on average (8% of the insulator's calculated gap), mostly too low. That missed our marks, but beat predicting no change between like cases. Against 36 measured valence offsets at insulators, HSE06 was 0.73 eV off on average (36% of their size), mostly too low. That missed our marks, but beat predicting no change between like cases. HSE06's isotropic hyperfine couplings were a median of 22% from 9 measured ones. That missed our marks, but beat predicting no change between like cases. For SiO₂ on relaxed Si₀.₂₅Ge₀.₇₅(001), the HSE06 barrier for electrons from Si₀.₂₅Ge₀.₇₅ into amorphous SiO₂, as a mean over its interfaces, is 0.81 eV (26%) under one laboratory's measurement. On SiO₂ on relaxed Si₀.₂₅Ge₀.₇₅(001): The alloy's order has two planes of pure Ge and two of half Ge in turn, which a trend with depth will follow."}], "members": [{"member": "25%: a dangling bond on Ge, backed by two Si and one Ge, with Si₀.₇₅Ge₀.₂₅", "note": "In HSE06 these two charges are never the lowest together. The stack was built round an H atom at this site, so a larger passivant may have less room than one that was there as the insulator grew. In HSE06 the passivant isn't only a cap, as it also bonds to other atoms: in charge +2 and +1, Si97. Such a charge's energies aren't those of one bond. Bare: In r²SCAN the search found a lower electronic state for charge +1, whose energy is given without a relaxation of its own. With the passivant: In r²SCAN the search found a lower electronic state for charge +2, whose energy is given without a relaxation of its own. With the passivant: In HSE06's charge +2 and +1 the defect's rebonding has left Ge100 short of a bond, about 5 Å away and 1.3 Å into the Si₀.₇₅Ge₀.₂₅ from interface 1, relaxed Si₀.₇₅Ge₀.₂₅(001) under SiO₂. In charge +1 an unpaired electron is centred there. A carrier on such an atom counts as staying at the defect, but the place given and the model of the images don't follow it there. ", "TASK": -0.91, "r²SCAN": -0.61}, {"member": "50%: a dangling bond on Ge, backed by two Si and one Ge, with Si₀.₅Ge₀.₅", "note": "In HSE06 these two charges are never the lowest together. The stack was built round an H atom at this site, so a larger passivant may have less room than one that was there as the insulator grew. In HSE06 the passivant isn't only a cap, as it also bonds to other atoms: in charge +2 and +1, Si97. Such a charge's energies aren't those of one bond. With the passivant: In r²SCAN the search found a lower electronic state for charge +2, whose energy is given without a relaxation of its own. With the passivant: In HSE06's charge +2 and +1 the defect's rebonding has left Ge100 short of a bond, about 5 Å away and 1.3 Å into the Si₀.₅Ge₀.₅ from interface 1, relaxed Si₀.₅Ge₀.₅(001) under SiO₂. In charge +1 an unpaired electron is centred there. A carrier on such an atom counts as staying at the defect, but the place given and the model of the images don't follow it there. ", "HSE06": -0.55, "HISS": -0.36, "TASK": -1.0, "r²SCAN": -0.69}, {"member": "75%: a dangling bond on Ge, backed by two Si and one Ge, with Si₀.₂₅Ge₀.₇₅", "note": "In HSE06 these two charges are never the lowest together. The stack was built round an H atom at this site, so a larger passivant may have less room than one that was there as the insulator grew. In HSE06 the passivant isn't only a cap, as it also bonds to other atoms: in charge +2 and +1, Si97. Such a charge's energies aren't those of one bond. With the passivant: In HSE06's charge +2 and +1 the defect's rebonding has left Ge100 short of a bond, about 5 Å away and 1.3 Å into the Si₀.₂₅Ge₀.₇₅ from interface 1, relaxed Si₀.₂₅Ge₀.₇₅(001) under SiO₂. In charge +1 an unpaired electron is centred there. A carrier on such an atom counts as staying at the defect, but the place given and the model of the images don't follow it there. ", "HSE06": -0.7, "HISS": -0.53, "TASK": -1.14, "r²SCAN": -0.83}]}]}